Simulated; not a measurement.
{"title": "The residual resistivity of Ta (bcc) with W on sites of Ta, 25.0 for each 100 of all its sites", "composition, at.%": {"Ta": 75.0, "W": 25.0}, "the perfect crystal": "Ta (bcc), Im-3m (229)", "series": ["The residual resistivity of Ta (bcc) with W on sites of Ta", "The residual resistivity of Ta (bcc) with defects, about 25 for each 100 of all the crystal's sites", "The residual resistivity of metals with W on sites of the host, about 25 for each 100 of all the crystal's sites"], "method": "The Kubo–Greenwood formula, summed by our own script on the levels and velocities of plane-wave PAW DFT in VASP 6.6.1, in r²SCAN, PBEsol and LDA, all on structures that PBEsol relaxed at 400 eV on 2×2×2 k-points. Each method has one self-consistent run on each cell, on 8 other inequivalent k-points, at 400 eV, with a Gaussian smearing of 0.1 eV and the PBE PAW datasets Ta and W. The runs have no spin, and no moments were tried. A periodic cell conducts perfectly by itself, so each one's conductivity, as a mean over directions, was summed with an added scattering rate η of 0.1 to 0.5 eV (a Lorentzian's half width), and fitted to 1/(ρ + aη) + cη. The result is the cells' mean ρ, and the extrapolation is our own. The atoms are at rest, so it leaves out phonons, as well as grain boundaries, surfaces, spin–orbit coupling and localisation beyond the cell.", "structures found by": "Three supercells of different shapes each had 200 Ta sites. In each, 50 random Ta atoms were replaced by W. Each cell was shaken and relaxed on the learned potential PET-MAD, and PBEsol then relaxed its atoms and its cell. The disorder is frozen in, and wasn't annealed. We didn't calculate whether the crystal would hold so much, or would hold it in this form, so a real film may instead have other defects, clusters or a second phase.", "our tests": "We compared about 680 of our results with about 3 defects for each 100 sites, in PBEsol, with the dilute limit by another method and program, which they needn't match exactly. In hosts with ample carriers, about 530 defects with no spin gave a median of 0.99 times that limit, with four fifths between 0.78 and 1.22 times, and all between 0.3 and 2.5. Another 70 weak scatterers, whose limit is under 5 µΩ·cm, gave 0.8 to 2.3 times, and 34 that were run with spin 0.2 to 1.9. In semimetals and other hosts with few carriers, 46 gave 0.1 to 3.3 times. That leaves out the cases that we call unresolved and ten whose guests lay in another place, and no larger amount was compared. The functionals share these errors, so their spread is no bound on them.", "lab check": "This method narrowly passed its lab check on crystals. r²SCAN (or PBEsol, for three with moments) was off by a factor of 1.32 on average, where our limit for passing is 1.35, against the measured residual resistivities of 21 crystals with 2 to 26% of vacancies or solutes. It gave 0.6 to 1.3 times the measured value, but 3.5 times for one nitride whose perfect crystal is unstable. It put in the right order all ten pairs that differ only in amount, and whose measured values differ by over 20%. None had interstitials or exchanged atoms, and none was of NiAl, TiN, Ru, Mo, Rh or Ir.", "results": {"r²SCAN": {"the residual resistivity, in µΩ·cm": 7.9, "the same from each cell alone, µΩ·cm": [7.5, 7.9, 8.3], "the same from η of 0.2 to 0.6 eV, µΩ·cm": 8.7, "the same for the perfect crystal, which should give zero, µΩ·cm": 0.0, "states at the Fermi level, per eV and atom": 0.95, "the perfect crystal's states there": 1.2}, "PBEsol": {"the residual resistivity, in µΩ·cm": 7.1, "the same from each cell alone, µΩ·cm": [6.9, 7.0, 7.4], "the same from η of 0.2 to 0.6 eV, µΩ·cm": 7.8, "the same for the perfect crystal, which should give zero, µΩ·cm": 0.0, "states at the Fermi level, per eV and atom": 1.0, "the perfect crystal's states there": 1.3}, "LDA": {"the residual resistivity, in µΩ·cm": 7.1, "the same from each cell alone, µΩ·cm": [7.1, 6.8, 7.4], "the same from η of 0.2 to 0.6 eV, µΩ·cm": 7.8, "the same for the perfect crystal, which should give zero, µΩ·cm": 0.0, "states at the Fermi level, per eV and atom": 0.98, "the perfect crystal's states there": 1.3}}, "the methods' range, as % of their mean": 11, "the resistivity over the number of defects for each 100 of all the sites, µΩ·cm": {"r²SCAN": 0.32, "PBEsol": 0.28, "LDA": 0.28}, "each element's rough share of the states at the Fermi level within the atoms' spheres, in r²SCAN, %": {"Ta": 82, "W": 18}, "the relaxed cells, in PBEsol": {"density, g/cm³": 17.8, "the perfect crystal's density, g/cm³": 17.1, "swelling over the perfect crystal with as many sites, % by volume (unsure by 0.5 points or more)": -3.3, "the largest principal strain of any cell against the perfect crystal, at equal volumes, % (unsure by up to 2 points)": 0.2, "rms move of the atoms from their sites, Å": 0.04, "shortest and typical distance from an atom of the first element to the nearest of the second, Å": {"W–W": [2.71, 2.75], "W–Ta": [2.73, 2.76], "Ta–Ta": [2.76, 2.79]}}, "the first cell": {"vectors, Å": [[-3.233, -6.471, -12.944], [3.233, -12.942, 6.472], [-14.572, -1.62, 4.861]], "atoms, Å": [["Ta", -9.68, -19.46, -3.24], ["Ta", -8.12, -17.77, -4.81], ["Ta", -6.47, -16.17, -6.43], ["Ta", -6.49, -19.45, -3.23], ["Ta", -4.87, -17.79, -4.82], ["Ta", -3.28, -16.19, -6.47], ["Ta", -1.6, -14.56, -8.07], ["Ta", -1.63, -17.78, -4.85], ["Ta", -14.56, -14.58, -4.87], ["Ta", -12.94, -12.94, -6.44], ["Ta", -14.55, -17.84, -1.64], ["Ta", -12.95, -16.15, -3.22], ["Ta", -9.71, -12.98, -6.42], ["Ta", -8.07, -11.3, -8.05], ["Ta", -6.48, -9.66, -9.74], ["Ta", -12.94, -19.4, 0.03], ["Ta", -11.31, -17.78, -1.64], ["Ta", -6.47, -12.99, -6.41], ["Ta", -4.86, -11.27, -8.07], ["Ta", -8.13, -17.75, -1.62], ["Ta", -6.47, -16.11, -3.22], ["Ta", -3.27, -12.95, -6.44], ["Ta", -1.62, -11.32, -8.08], ["Ta", -4.83, -17.8, -1.58], ["Ta", -3.28, -16.15, -3.23], ["Ta", -1.61, -14.52, -4.84], ["Ta", -0.01, -16.18, -3.23], ["Ta", -14.62, -8.08, -8.1], ["Ta", -14.58, -11.26, -4.82], ["Ta", -12.93, -9.68, -6.49], ["Ta", -12.96, -12.98, -3.22], ["Ta", -11.33, -11.31, -4.8], ["Ta", -9.74, -9.68, -6.47], ["Ta", -8.04, -8.08, -8.03], ["Ta", -6.47, -6.5, -9.73], ["Ta", -12.98, -16.16, 0.0], ["Ta", -11.28, -14.58, -1.61], ["Ta", -8.09, -11.31, -4.84], ["Ta", -4.86, -8.08, -8.04], ["Ta", -3.22, -6.5, -9.71], ["Ta", -11.29, -17.79, 1.65], ["Ta", -6.46, -12.98, -3.21], ["Ta", -4.85, -11.32, -4.84], ["Ta", -3.22, -9.67, -6.45], ["Ta", -8.15, -17.77, 1.64], ["Ta", -6.48, -16.14, -0.03], ["Ta", -1.6, -11.33, -4.84], ["Ta", -1.65, -14.57, -1.58], ["Ta", -0.02, -12.93, -3.2], ["Ta", -14.58, -8.11, -4.8], ["Ta", -12.95, -6.5, -6.49], ["Ta", -14.58, -11.26, -1.65], ["Ta", -11.38, -8.07, -4.8], ["Ta", -9.74, -6.47, -6.48], ["Ta", -12.99, -12.94, 0.0], ["Ta", -11.35, -11.33, -1.65], ["Ta", -9.71, -9.66, -3.21], ["Ta", -8.05, -8.07, -4.87], ["Ta", -4.86, -4.86, -8.02], ["Ta", -12.98, -16.2, 3.27], ["Ta", -11.3, -14.6, 1.62], ["Ta", -9.7, -12.95, -0.01], ["Ta", -8.12, -11.34, -1.64], ["Ta", -6.43, -9.72, -3.22], ["Ta", -8.11, -14.6, 1.63], ["Ta", -6.45, -12.95, -0.03], ["Ta", -3.25, -9.73, -3.23], ["Ta", -1.62, -8.07, -4.82], ["Ta", -6.48, -16.18, 3.26], ["Ta", -4.81, -14.59, 1.6], ["Ta", -1.66, -14.59, 1.58], ["Ta", -0.01, -12.9, 0.0], ["Ta", 1.6, -14.58, 1.6], ["Ta", -16.24, -6.46, -3.18], ["Ta", -14.54, -8.07, -1.63], ["Ta", -12.94, -9.7, 0.02], ["Ta", -9.74, -6.45, -3.2], ["Ta", -8.05, -4.84, -4.87], ["Ta", -12.96, -12.94, 3.21], ["Ta", -11.34, -11.31, 1.65], ["Ta", -9.76, -9.67, -0.01], ["Ta", -8.08, -8.08, -1.62], ["Ta", -6.44, -6.48, -3.26], ["Ta", -11.31, -14.57, 4.88], ["Ta", -9.71, -12.95, 3.23], ["Ta", -8.12, -11.32, 1.64], ["Ta", -6.45, -9.76, -0.01], ["Ta", -4.8, -8.09, -1.62], ["Ta", -1.67, -4.87, -4.88], ["Ta", -8.13, -14.59, 4.89], ["Ta", -6.45, -12.97, 3.24], ["Ta", -1.64, -8.11, -1.64], ["Ta", -3.27, -12.93, 3.25], ["Ta", -1.66, -11.34, 1.57], ["Ta", 0.03, -9.73, -0.02], ["Ta", -1.63, -14.59, 4.8], ["Ta", -0.02, -12.91, 3.21], ["Ta", -14.51, -4.86, -1.61], ["Ta", -14.54, -8.08, 1.61], ["Ta", -9.75, -6.49, -0.02], ["Ta", -8.09, -4.82, -1.63], ["Ta", -11.32, -11.32, 4.87], ["Ta", -8.11, -8.12, 1.63], ["Ta", -6.47, -6.47, -0.01], ["Ta", -4.85, -4.84, -1.66], ["Ta", -3.24, -3.24, -3.26], ["Ta", -8.14, -11.32, 4.88], ["Ta", -6.45, -9.75, 3.21], ["Ta", -4.82, -8.11, 1.59], ["Ta", -3.23, -6.45, 0.0], ["Ta", -1.62, -4.86, -1.66], ["Ta", -8.14, -14.56, 8.05], ["Ta", -6.45, -12.97, 6.48], ["Ta", -4.88, -11.33, 4.88], ["Ta", -3.24, -9.76, 3.24], ["Ta", -1.63, -8.13, 1.58], ["Ta", 0.03, -6.5, -0.04], ["Ta", -3.25, -12.97, 6.48], ["Ta", 0.0, -9.76, 3.23], ["Ta", -0.03, -12.96, 6.48], ["Ta", 1.64, -11.35, 4.84], ["Ta", -14.53, -4.86, 1.56], ["Ta", -12.93, -6.48, 3.22], ["Ta", -11.35, -4.83, 1.56], ["Ta", -12.96, -9.72, 6.48], ["Ta", -11.32, -8.15, 4.85], ["Ta", -9.75, -6.48, 3.21], ["Ta", -8.13, -4.85, 1.58], ["Ta", -6.48, -3.18, 0.02], ["Ta", -11.3, -11.36, 8.06], ["Ta", -8.14, -8.14, 4.85], ["Ta", -6.48, -6.47, 3.23], ["Ta", -4.86, -4.85, 1.62], ["Ta", -3.23, -3.19, 0.02], ["Ta", -1.59, -1.59, -1.67], ["Ta", -8.13, -11.35, 8.09], ["Ta", -6.48, -9.68, 6.51], ["Ta", -4.86, -8.1, 4.85], ["Ta", -3.24, -6.47, 3.25], ["Ta", -1.59, -4.84, 1.63], ["Ta", 0.0, -3.2, 0.02], ["Ta", -1.62, -8.09, 4.85], ["Ta", -0.01, -6.48, 3.24], ["Ta", -12.97, -3.23, 3.21], ["Ta", -12.97, -6.46, 6.51], ["Ta", -11.36, -4.83, 4.88], ["Ta", -9.7, -3.2, 3.23], ["Ta", -8.1, -4.88, 4.87], ["Ta", -6.5, -3.18, 3.23], ["Ta", -17.79, -8.11, -8.06], ["W", -11.33, -14.58, -4.83], ["W", -4.83, -8.09, -11.3], ["W", -9.7, -16.15, -3.25], ["W", -8.12, -14.55, -4.81], ["W", -3.22, -9.65, -9.7], ["W", -4.84, -14.54, -4.82], ["W", -16.19, -9.71, -6.44], ["W", -11.33, -8.08, -8.08], ["W", -14.58, -14.55, -1.6], ["W", -9.7, -12.98, -3.23], ["W", -6.45, -9.69, -6.44], ["W", -9.7, -16.17, -0.02], ["W", -8.12, -14.56, -1.62], ["W", -1.66, -8.07, -8.06], ["W", -4.82, -14.55, -1.59], ["W", -3.27, -12.94, -3.19], ["W", -3.25, -16.17, 0.0], ["W", -0.03, -16.19, 0.02], ["W", -12.94, -9.69, -3.21], ["W", -6.44, -6.46, -6.43], ["W", -4.84, -8.06, -4.87], ["W", -3.24, -6.49, -6.45], ["W", -9.7, -16.2, 3.27], ["W", -4.81, -11.35, -1.62], ["W", -3.27, -12.93, -0.02], ["W", -1.64, -11.33, -1.63], ["W", -0.01, -9.7, -3.22], ["W", -12.93, -6.47, -3.2], ["W", -11.38, -8.06, -1.62], ["W", -4.86, -4.85, -4.87], ["W", -3.26, -6.47, -3.27], ["W", -9.72, -16.19, 6.47], ["W", -4.83, -11.36, 1.58], ["W", -3.24, -9.76, -0.03], ["W", -4.87, -14.59, 4.84], ["W", -12.94, -12.97, 6.48], ["W", -12.91, -6.49, -0.01], ["W", -11.36, -4.84, -1.61], ["W", -12.96, -9.72, 3.21], ["W", -11.35, -8.1, 1.63], ["W", -6.47, -3.24, -3.24], ["W", -9.73, -9.7, 3.22], ["W", -11.32, -14.54, 8.05], ["W", -9.72, -12.97, 6.48], ["W", -1.63, -11.34, 4.86], ["W", -9.7, -3.23, -0.02], ["W", -9.7, -9.7, 6.5], ["W", -9.72, -12.96, 9.69], ["W", -8.13, -1.63, 1.6], ["W", -4.86, -1.61, 1.62]]}, "run_times": ["relaxations with the learned potential PET-MAD, and not DFT, 4 runs (200 atoms): 19 to 104 s each on 4 vCPUs (AMD EPYC).", "PBEsol relaxation, in VASP, 5 runs (200 atoms): 259 to 2,560 s each on 32 vCPUs (AMD EPYC, Intel Xeon).", "r²SCAN single point with optical matrix elements, in VASP, 6 runs (200 atoms): 3,623 to 5,378 s each on 32 vCPUs (AMD EPYC, Intel Xeon).", "PBEsol single point with optical matrix elements, in VASP, 6 runs (200 atoms): 925 to 3,645 s each on 32 vCPUs (AMD EPYC, Intel Xeon).", "LDA single point with optical matrix elements, in VASP, 6 runs (200 atoms): 1,363 to 2,602 s each on 32 vCPUs (AMD EPYC, Intel Xeon)."]}